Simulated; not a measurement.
{"formula": "AlNb3(AsO4)6", "space_group": "R3", "property": "second-order optical susceptibility", "method": {"name": "r²SCAN perturbation theory to third order, for the electrons at low frequency with the ions held", "program": "The DFT code, with our own scripts for the figures over directions", "known_error": "In our tests on 17 crystals with gaps over 1.5 eV in r²SCAN, a main entry was typically 15% from the one measured with infrared light and at worst 3 times it, in NaNO₂, and small entries were far rougher."}, "notes": ["The response has local fields but no excitons, and keeps r²SCAN's own gap, which is about 3.7 eV on its k-mesh, though a mesh can miss the band edges.", "d is half of χ⁽²⁾, in Voigt's notation with x along a and z along c. Symmetry, and Kleinman's at low frequency, gives the entries that aren't listed, and all change sign in the inverted crystal.", "A powder's d is Kurtz and Perry's root mean square over orientations, which ignores phase matching. The largest d is a size, without its sign.", "Miller's ratio is the powder's d over the cube of the mean linear susceptibility.", "The remaining notes are on the crystal's structure and ground state.", "In a wide-gap oxide of Ti, V, Nb, Ta, Mo or W, the gap in r²SCAN is typically 0 to 15% below the measured edge of absorption, by our tests."], "structure": {"cell": {"a": 8.75, "c": 23.016}, "sites": [["Al", "3a", 0, 0, 0.0011], ["Nb", "3a", 0, 0, 0.2171], ["Nb", "3a", 0, 0, 0.4968], ["Nb", "3a", 0, 0, 0.7113], ["As", "9b", 0.0091, 0.735, 0.1013], ["As", "9b", 0.0161, 0.2951, 0.6078], ["O", "9b", 0.0208, 0.1943, 0.5457], ["O", "9b", 0.0692, 0.8537, 0.7556], ["O", "9b", 0.0882, 0.8837, 0.0491], ["O", "9b", 0.1579, 0.4773, 0.9317], ["O", "9b", 0.1548, 0.6665, 0.1128], ["O", "9b", 0.1608, 0.6834, 0.8323], ["O", "9b", 0.196, 0.4608, 0.3264], ["O", "9b", 0.2035, 0.0834, 0.9541]], "relaxed_in": "r²SCAN", "starting_structure": "a guess, made by putting other elements into another crystal's structure, and relaxing or resizing it with learned potentials"}, "values": {"powder_d_pm_per_V": 1.15, "largest_d_with_pump_and_harmonic_polarised_alike_pm_per_V": 1.99, "light_polarised_for_that_d": "along c", "d_pm_per_V": {"d33": -1.99, "d11": -1.04, "d22": 0.58, "d31": 0.31}, "refractive_indices_for_light_polarised": {"across c": 1.849, "along c": 1.823}, "miller_ratio_pm_per_V": 0.085}, "ground_state": {"method": "r²SCAN", "program": "dft", "energy_above_hull_meV_per_atom": 0, "magnetic_order": "none"}, "run_times": {"this_property": ["r²SCAN DFPT Raman tensors and χ⁽²⁾ with their ground state (34 atoms, 2×2×2 k-mesh, further k-points of its own for the field's response): 7.0 min on 16 vCPUs (Intel Xeon)."]}}